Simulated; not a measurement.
{"formula": "C12H10N2O", "space_group": "Pc", "property": "effective masses", "method": {"name": "r²SCAN+rVV10 without spin–orbit coupling or phonons, as the bare bands' conductivity masses, averaged over each edge's carriers at 300 K", "program": "The DFT code and BoltzTraP2 26.3.1", "known_error": "We have no test on crystals of molecules or on bands as narrow as its electrons', whose masses depend strongly on the functional, and whose real carriers often hop as small polarons."}, "notes": ["A carrier's mass is the harmonic mean over directions.", "The distance to the next band is the least at one k-point, among the states within 0.1 eV of the edge.", "A density-of-states mass gives the effective density of states at 300 K, and can lie under the conductivity mass where a band isn't parabolic.", "The remaining notes are on the crystal's structure and ground state.", "In a crystal of molecules, the gap in r²SCAN+rVV10 was typically 35 to 45% narrower than by G₀W₀ in our tests."], "structure": {"cell": {"a": 5.532, "b": 6.179, "c": 14.046, "beta": 106.81}, "sites": [["C", "2a", 0, 0.012, 0], ["C", "2a", 0.0102, 0.1306, 0.2566], ["C", "2a", 0.0751, 0.3524, 0.9336], ["C", "2a", 0.103, 0.1764, 0.5665], ["C", "2a", 0.1683, 0.1729, 0.9917], ["C", "2a", 0.1969, 0.4551, 0.2122], ["C", "2a", 0.2184, 0.2636, 0.2661], ["C", "2a", 0.6673, 0.1874, 0.8938], ["C", "2a", 0.751, 0.3851, 0.1415], ["C", "2a", 0.7758, 0.1927, 0.1941], ["C", "2a", 0.8191, 0.3601, 0.8833], ["C", "2a", 0.9618, 0.4842, 0.6488], ["H", "2a", 0.0291, -0.0209, 0.2969], ["H", "2a", 0.1988, 0.4841, 0.9271], ["H", "2a", 0.3663, 0.1522, 0.0303], ["H", "2a", 0.3592, 0.4439, 0.7175], ["H", "2a", 0.4008, 0.2179, 0.3159], ["H", "2a", 0.4674, 0.1863, 0.8537], ["H", "2a", 0.5689, 0.4383, 0.0945], ["H", "2a", 0.6128, 0.089, 0.1858], ["H", "2a", 0.7399, 0.4967, 0.8362], ["H", "2a", 0.7434, 0.2482, 0.5588], ["O", "2a", 0.3318, 0.2122, 0.5951], ["N", "2a", 0.7531, 0.0172, 0.9523], ["N", "2a", 0.9246, 0.2965, 0.5907]], "relaxed_in": "r²SCAN+rVV10", "starting_structure": "a measured one from the Crystallography Open Database"}, "values": {"electron_mass_mₑ": 3.3, "electron_masses_by_direction_mₑ": {"along b": 2.4, "normal to the ab plane": 2.8, "along a": 7.7}, "electron_density_of_states_mass_mₑ": 3.0, "effective_density_of_conduction_states_at_300_K_per_cm3": 1.3e+20, "conduction_bottom_at": "Γ", "distance_to_the_next_conduction_band_eV": 0.0, "hole_mass_mₑ": 2.4, "hole_masses_by_direction_mₑ": {"along b": 1.1, "at 9° from c": 3.6, "at 9° from the normal to the bc plane": 9.4}, "hole_density_of_states_mass_mₑ": 2.8, "effective_density_of_valence_states_at_300_K_per_cm3": 1.2e+20, "valence_top_at": "Γ", "distance_to_the_next_valence_band_eV": 0.0}, "ground_state": {"method": "r²SCAN+rVV10", "program": "dft", "energy_above_hull_meV_per_atom": 187, "magnetic_order": "none"}, "notes_on_the_results": {"notes": ["The remaining notes are on the crystal's structure and ground state.", "Its volume ends 8% smaller than in the measured structure from which it began. The calculation leaves out thermal and zero-point expansion."]}, "run_times": {"this_property": ["r²SCAN+rVV10 single point with band energies, 6 runs (50 atoms, 24 k-points): from 11 s (bands at 5 k-points) to 68 s (bands at 320 k-points) on 16 vCPUs, summing to 3.6 min.", "BoltzTraP2, band interpolation and Boltzmann transport (50 atoms, 4 bands, 447 irreducible k-points): 15 s on 4 vCPUs (Intel Xeon).", "Together these used 58 vCPU-minutes."]}}